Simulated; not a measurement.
{"formula": "CrF5", "space_group": "Pbcm", "property": "surface energy and band edges", "of": {"face": "(1 1 0)", "termination": "2 F, with F at 0.92 Å, CrF at 1.14 Å, half a plane of F at 1.92 Å, 2 F at 2.46 Å, Cr at 2.84 Å, 2 F at 3.18 Å and F at 4.34 Å beneath it as cut"}, "method": {"name": "r²SCAN+U+rVV10 (U = 1 eV on Cr) on a slab", "program": "dft"}, "notes": ["The cut isn't flat, but goes round some atoms.", "The cut breaks no bond between nearest neighbours.", "In the slab, the orbitals that have a U started from the crystal's own filling. The free atoms were slightly shaken. The outer ions' other fillings weren't searched, and one may lie lower.", "The slab is bare and stoichiometric. A learned potential (PET-OMat) chose its cut and starting positions, from which r²SCAN+U+rVV10 relaxed it.", "The remaining notes are on the crystal's structure and ground state.", "In our tests on five chlorides and bromides, the gap in r²SCAN with a U was up to 1.5 eV too narrow. We have tested no fluoride, whose gap may be several eV too narrow.", "r²SCAN+U+rVV10 can choose the wrong magnetic order, or give one to a crystal that really has none."], "caution": "Some of these results are doubtful; see the notes after them.", "structure": {"cell": {"a": 7.477, "b": 7.506, "c": 5.501}, "sites": [["Cr", "4d", 0.2409, 0.0885, 0.25], ["F", "4c", 0.1511, 0.25, 0], ["F", "4d", 0.0245, 0.0216, 0.25], ["F", "4d", 0.4194, 0.2278, 0.25], ["F", "8e", 0.3141, 0.5507, 0.5254]], "relaxed_in": "r²SCAN+U+rVV10 (U = 1 eV on Cr)", "starting_structure": "a calculated one from the Materials Project", "slab": {"atoms": 48, "thickness_A": 10.6, "surface_cell": {"a": 5.5, "b": 10.59, "gamma": 90.0}}}, "values": {"surface_energy_J_per_m2": null, "ionisation_energy_eV": null, "electron_affinity_eV": null}, "ground_state": {"method": "r²SCAN+U+rVV10", "program": "dft", "energy_above_hull_meV_per_atom": 0, "magnetic_order": "antiferromagnetic"}, "notes_on_the_results": {"notes": ["More than 3.5 Å below the face, neighbouring atoms move 0.6 Å against each other as the slab relaxes, so it may no longer be a piece of this crystal. So its figures are unreliable, and none is given as a value."], "on_the_method": {"known_error": "None applies, since it gives no value."}}, "run_times": {"this_property": ["The learned potential PET-OMat, first guess at the structure, which DFT may not use (24 atoms): 10 s on 4 vCPUs (AMD EPYC).", "The learned potential PET-OMat, screening and relaxations of candidate slabs, 4 runs (at most 96 atoms): from 1.8 min (1 face) to 13 min (12 faces) on 16 vCPUs, summing to 21 min.", "r²SCAN+U+rVV10 relaxation in a fixed cell, 15 runs (spin-polarised): from 45 s (24 atoms, 48 k-points, 6 steps) to 4.9 min (72 atoms, 12 k-points, cell with vacuum, 8 steps) on 16 vCPUs (AMD EPYC), summing to 36 min.", "r²SCAN+U+rVV10 single point, 21 runs (spin-polarised): from 12 s (24 atoms, 40 k-points) to 2.4 min (72 atoms, 24 k-points, cell with vacuum) on 16 vCPUs (AMD EPYC), summing to 20 min.", "r²SCAN+U+rVV10 single point with band energies, 6 runs (spin-polarised): from 16 s (24 atoms, 36 k-points, bands at 1 k-point) to 5.5 min (72 atoms, 24 k-points, bands at 29 k-points, cell with vacuum) on 16 vCPUs (AMD EPYC), summing to 17 min.", "HSE06 single point with band energies (24 atoms, 36 k-points, bands at 2 k-points, spin-polarised): 2.0 min on 16 vCPUs (AMD EPYC).", "HSE06 single point, 5 runs (48 atoms, spin-polarised, cell with vacuum): from 50 min (6 k-points) to 3.3 h (9 k-points) on 16 vCPUs (AMD EPYC), summing to 7.0 h.", "Together these used 138 vCPU-hours.", "These runs were for 6 cuts of its faces together."]}}